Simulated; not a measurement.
{"property": "core-level binding energies and their shifts (XPS)", "surface": "bare CoSi₂(111), ending in a Si–Co–Si trilayer", "species": "SF4 (sulfur tetrafluoride), after a reaction on the surface. It is split into FS (bonded to the surface's Co and Si) and 3 × F (bonded to the surface's Si). Within the adsorbate 3 S–F bonds opened.", "structure_from": "r²SCAN+rVV10 in our DFT code relaxed it, after a search with a learned potential. That search was for the whole adsorbate and met this product on the way, so other products may lie lower, and the barrier to it wasn't calculated. In that functional it lies at -7.48 eV from the clean slab and the free adsorbate.", "series": ["Core levels of the products of the adsorption of fluorinating gases on bare CoSi₂(111), ending in a Si–Co–Si trilayer, changing the gas", "Core levels of the products of the adsorption of compounds of S on bare CoSi₂(111), ending in a Si–Co–Si trilayer, changing the ligands", "Core levels of the products of the adsorption of the compounds MF4 on bare CoSi₂(111), ending in a Si–Co–Si trilayer, changing the central atom M", "Core levels of the products of the adsorption of SF4 on bare silicides and aluminides, changing the compound"], "slab": "The slab was cut from the bulk crystal, with 3 Si–Co–Si trilayers. The lowest is held at the bulk's places. Here its cell has 54 Si, 27 Co, S and 4 F in all, on 1.10 nm², which makes 0.91 of the added species per nm².", "definition": "A binding energy is the energy that takes one electron out of that atom's core shell, with the other electrons relaxed and the nuclei held, as in the main line of an X-ray photoelectron spectrum (XPS). It counts from the Fermi level. For a shift from a gas, the clean face's work function is added. A shift is this line less the other, so that a positive one is a higher binding energy. Its initial-state part is the change in the depth of the shell's Kohn–Sham level without a hole, and its final-state part is the rest, which is negative where the hole is better screened. Satellites, multiplets and vibrations are left out.", "method": "Plane-wave PAW DFT in VASP 6.6.1, in r²SCAN, RPBE and PBEsol, all on that one structure, with a cutoff of 450 eV, real-space projectors, Gaussian smearing of 0.15 eV, a shifted 3×3 mesh, and the Coulomb kernel cut off across the vacuum. The PAW files are Si_GW, Co, S_GW and F. Each energy is the difference of two self-consistent total energies, with and without the hole (ΔSCF). The hole is spherical and has no spin, and the rest of the core is frozen. The runs have no spin. The electron goes to the Fermi level. Our own classical correction, for a charge and its mirror image with the calculated dipole, takes out the repulsion of the hole's periodic images. Charges are Bader's, from critic2, and count the hole's own. They're only a rough guide to a shift, since a hole makes its atom's basin swell, and the border between two atoms of one element moves easily. So a species' gain of Bader electrons overstates what the hole draws from the slab, most of all where its atom is bonded to the surface. A bond here is a distance within about 0.4 Å of the sum of two covalent radii.", "scale": "The calculation gives only differences, so each functional is made to match one measured line of each element, which no shift depends on: S 2p3/2 at 170.2 eV in H2S gas (as given by Jolly, 1980); F 1s at 694.31 eV in HF gas (as given by Beach, 1985); Co 2p3/2 at 778.06 eV from the Fermi level in CoTe₂ (as given by Shelke et al., 2025); Si 2p3/2 at 107.1 eV in SiH4 gas (our estimate from the 107.3 eV that Ozaki et al., 2016 give for Si 2p, which we take for the doublet's centre).", "known_errors": "Our lab check was on faces of metals, clean and with atoms or small molecules. r²SCAN missed 19 measured shifts of the substrate's own top atoms by 0.07 eV on average, or 20% of their mean size (RPBE by 0.06 eV and PBEsol by 0.06 eV), and by 0.1 at most, and had the right sign in 15 of the 15 of 0.2 eV or more. It missed 34 binding energies by 0.20 eV on average, or 0.05% (RPBE by 0.26 eV and PBEsol by 0.27 eV), and by 0.7 at most. In a change of those from one species or surface to another it missed by 0.29 eV, or 23% of the changes' mean size. That met our own marks. It had no case like this one, with such a species on this sort of substrate, so these values' errors may be larger. The scale of Co is set in a metallic crystal, and carries over to other materials less well. On such scales r²SCAN's binding energies of gases were off from measurements by -0.1 to +0.1 eV for Sn, -1.2 to -0.3 eV for Ti, -1.1 to -0.3 eV for Cr, +0.3 to +0.4 eV for Fe and +0.2 to +0.9 eV for Co (at most 0.3%), and no other element was tested. A distance between such a line and another element's has that error too, and shifts between like compounds should be surer. On the molecules by which we chose the PAW files, r²SCAN's shifts differed on average from those of all-electron PySCF, whose whole core relaxes, by 0.29 eV for S (6%; 6 molecules; 0.05 eV in the final-state part alone), 0.03 eV for F (3%; 8 molecules; 0.01 eV in the final-state part alone), 0.04 eV for Co (5%; 2 molecules; 0.17 eV in the final-state part alone) and 0.18 eV for Si (7%; 6 molecules; 0.11 eV in the final-state part alone). In tests on Al, Cu or Ru, a line moved by 0.02 eV on average and 0.07 at most with the holes twice as far apart, at the same coverage (6 holes, in PBEsol); by 0.01 eV on average and 0.02 at most with a finer k-mesh (6 holes, in PBEsol); by 0.04 eV on average and 0.14 at most with a cutoff of 600 eV and exact projectors (6 holes, in r²SCAN). At the top of a tall species the holes' distance moved one by 0.11 eV. No thicker slab of a metal was tested. No shift of a surface species from a free molecule was checked against measurements, and such a one also has the error of the face's vacuum level. The lines are for this coverage, and include the field of the species in the other cells. In three PBEsol tests outside metals, a quarter of the coverage moved a line by 0.14 to 0.37 eV, or 14 to 27% of the species' change to the vacuum level. A line also depends on its structure: bonds 0.02 Å shorter moved one molecule's Hf 4f by 0.22 eV.", "substrate": {"about": "Its own lines are of a hole in a supercell of 81 atoms of the bulk crystal, at the slab's calculated lattice. The scales' crystals have lattices of their own, so even a pure metal's line can differ a little from the one that sets its scale.", "binding_energy_eV": {"Co 2p3/2": {"r²SCAN": 778.54, "RPBE": 778.61, "PBEsol": 778.59}, "Si 2p3/2": {"r²SCAN": 99.39, "RPBE": 99.5, "PBEsol": 99.58}}, "clean_face's_work_function_eV": {"r²SCAN": 5.29, "RPBE": 5.06, "PBEsol": 5.2}, "work_function_with_the_species_in_r²SCAN_eV": 5.65}, "lines": [{"line": "S 2p3/2", "atom": "S1", "which_is": "S in FS, bonded to F, and to Si and Co of the surface", "atoms_like_it_with_itself": 1, "bond_lengths_ang": {"F": [1.65], "surface Si": [2.18], "surface Co": [2.18]}, "height_over_the_clean_face's_outermost_heavy_atom_ang": 1.6, "binding_energy_eV": {"r²SCAN": 163.14, "RPBE": 163.12, "PBEsol": 163.17}, "shifts": [{"from": "free SF4's S bonded to 4 F", "eV": {"r²SCAN": -8.97, "RPBE": -8.82, "PBEsol": -8.68}, "initial-state_part_in_r²SCAN_eV": -4.32, "final-state_part_in_r²SCAN_eV": -4.65}], "in_r²SCAN": {"bader_charge_without_and_with_the_hole_e": [0.04, -0.06], "species'_gain_of_bader_electrons_with_the_hole": 0.95, "correction_for_the_hole's_images_already_included_eV": 0.0}}, {"line": "F 1s", "atom": "F2", "which_is": "F, bonded to Si of the surface", "atoms_like_it_with_itself": 3, "bond_lengths_ang": {"surface Si": [1.6]}, "height_over_the_clean_face's_outermost_heavy_atom_ang": 1.4, "binding_energy_eV": {"r²SCAN": 684.81, "RPBE": 684.81, "PBEsol": 684.86}, "shifts": [{"from": "free SF4's F bonded to S (the mean of 4 such atoms, at 693.94 eV in r²SCAN, which lie from 692.80 to 695.08)", "eV": {"r²SCAN": -3.84, "RPBE": -3.84, "PBEsol": -3.82}, "initial-state_part_in_r²SCAN_eV": -1.26, "final-state_part_in_r²SCAN_eV": -2.58}], "in_r²SCAN": {"bader_charge_without_and_with_the_hole_e": [-0.86, -0.08], "species'_gain_of_bader_electrons_with_the_hole": 0.31, "correction_for_the_hole's_images_already_included_eV": -0.02}}, {"line": "F 1s", "atom": "F3", "which_is": "F in FS, bonded to S", "atoms_like_it_with_itself": 1, "bond_lengths_ang": {"S": [1.65]}, "height_over_the_clean_face's_outermost_heavy_atom_ang": 2.3, "binding_energy_eV": {"r²SCAN": 684.34, "RPBE": 684.31, "PBEsol": 684.4}, "shifts": [{"from": "free SF4's F bonded to S (the mean of 4 such atoms, at 693.94 eV in r²SCAN, which lie from 692.80 to 695.08)", "eV": {"r²SCAN": -4.31, "RPBE": -4.33, "PBEsol": -4.29}, "initial-state_part_in_r²SCAN_eV": -0.49, "final-state_part_in_r²SCAN_eV": -3.82}], "in_r²SCAN": {"bader_charge_without_and_with_the_hole_e": [-0.65, -0.01], "species'_gain_of_bader_electrons_with_the_hole": 0.82, "correction_for_the_hole's_images_already_included_eV": -0.02}}, {"line": "Co 2p3/2", "atom": "Co4", "which_is": "surface Co bonded to 7 Si, and to S of the species", "atoms_like_it_with_itself": 1, "bond_lengths_ang": {"Si": "2.25 to 2.50", "species S": [2.18]}, "height_over_the_clean_face's_outermost_heavy_atom_ang": -0.4, "binding_energy_eV": {"r²SCAN": 778.69, "RPBE": 778.72, "PBEsol": 778.72}, "shifts": [{"from": "the substrate's own line", "eV": {"r²SCAN": 0.15, "RPBE": 0.12, "PBEsol": 0.13}, "initial-state_part_in_r²SCAN_eV": 0.26, "final-state_part_in_r²SCAN_eV": -0.11}], "in_r²SCAN": {"bader_charge_without_and_with_the_hole_e": [-0.83, -0.58], "correction_for_the_hole's_images_already_included_eV": 0.0}}, {"line": "Si 2p3/2", "atom": "Si5", "which_is": "surface Si bonded to 3 Co and 3 Si, and to F of the species", "atoms_like_it_with_itself": 2, "bond_lengths_ang": {"Co": [2.32, 2.34, 2.36], "Si": [2.49, 2.54, 2.55], "species F": [1.6]}, "height_over_the_clean_face's_outermost_heavy_atom_ang": -0.1, "binding_energy_eV": {"r²SCAN": 99.94, "RPBE": 99.99, "PBEsol": 100.05}, "shifts": [{"from": "the substrate's own line", "eV": {"r²SCAN": 0.55, "RPBE": 0.49, "PBEsol": 0.47}, "initial-state_part_in_r²SCAN_eV": 0.38, "final-state_part_in_r²SCAN_eV": 0.17}], "in_r²SCAN": {"bader_charge_without_and_with_the_hole_e": [1.16, 0.38], "range_of_the_like_atoms'_initial-state_shifts_from_this_one_eV": [0.0, 0.06], "correction_for_the_hole's_images_already_included_eV": 0.0}}, {"line": "Si 2p3/2", "atom": "Si6", "which_is": "surface Si bonded to 3 Co and 2 Si, and to F of the species", "atoms_like_it_with_itself": 1, "bond_lengths_ang": {"Co": [2.32, 2.33, 2.41], "Si": [2.49, 2.49], "species F": [1.6]}, "height_over_the_clean_face's_outermost_heavy_atom_ang": -0.2, "binding_energy_eV": {"r²SCAN": 100.04, "RPBE": 100.09, "PBEsol": 100.15}, "shifts": [{"from": "the substrate's own line", "eV": {"r²SCAN": 0.65, "RPBE": 0.59, "PBEsol": 0.58}, "initial-state_part_in_r²SCAN_eV": 0.42, "final-state_part_in_r²SCAN_eV": 0.23}], "in_r²SCAN": {"bader_charge_without_and_with_the_hole_e": [1.14, 0.38], "correction_for_the_hole's_images_already_included_eV": 0.0}}, {"line": "Si 2p3/2", "atom": "Si7", "which_is": "surface Si bonded to 3 Co and 3 Si, and to S of the species", "atoms_like_it_with_itself": 1, "bond_lengths_ang": {"Co": [2.23, 2.26, 2.35], "Si": [2.52, 2.53, 2.59], "species S": [2.18]}, "height_over_the_clean_face's_outermost_heavy_atom_ang": 0.0, "binding_energy_eV": {"r²SCAN": 99.38, "RPBE": 99.45, "PBEsol": 99.54}, "shifts": [{"from": "the substrate's own line", "eV": {"r²SCAN": 0.0, "RPBE": -0.05, "PBEsol": -0.03}, "initial-state_part_in_r²SCAN_eV": 0.05, "final-state_part_in_r²SCAN_eV": -0.05}], "in_r²SCAN": {"bader_charge_without_and_with_the_hole_e": [0.92, -0.1], "correction_for_the_hole's_images_already_included_eV": 0.0}}], "agreement_of_the_functionals": {"shifts_whose_sign_they_agree_on": 6, "shifts_whose_sign_they_disagree_on": 0, "other_shifts_within_0.1_eV_of_zero_in_one_or_more": 1, "their_mean_span": "0.08 eV, or 3% of the shifts' mean size"}, "clean_face's_top_atoms'_binding_energies_in_r²SCAN_eV": ["Si bonded to 3 Co and 3 Si, 0.0 Å deep: 98.54", "Co bonded to 7 Si, 0.7 Å deep: 778.24", "Si bonded to 4 Co and 3 Si, 1.4 Å deep: 99.23", "Si bonded to 4 Co, 2.9 Å deep: 99.33"], "structure": {"about": "In Å, with z along the outward normal. The atoms with lines are numbered, and the rest of the species and the slab's nearest atoms follow.", "cell_ang": [[11.259, 0.0, 0.0], [-5.629, 9.75, 0.0], [0.0, 0.0, 20.0]], "atoms": ["S1 0.00 0.00 0.00", "F2 -3.56 1.29 -0.20", "F3 1.48 0.12 0.72", "Co4 0.16 -0.88 -1.99", "Si5 -1.70 4.55 -1.67", "Si6 -3.56 1.32 -1.80", "Si7 0.17 1.44 -1.62", "F -1.87 4.43 -0.08", "F -2.16 -2.19 -0.11", "Si -1.85 -2.03 -1.67", "Co 2.08 2.40 -2.26", "Si 0.21 -2.92 -2.93", "Co -1.59 2.42 -2.67", "Si 2.11 -2.00 -1.63", "Si -1.63 0.21 -2.92", "Co -5.41 2.43 -2.66", "Co 0.23 5.69 -2.27", "Co -3.55 -0.83 -2.70", "Si 1.97 0.20 -3.00", "Co -3.51 5.68 -2.62", "Si -3.49 3.48 -3.04", "Si -0.08 -1.00 -4.47", "Si 0.26 3.58 -2.95", "Si -1.61 6.77 -2.92", "Si -5.54 0.19 -3.16", "Co -1.65 -4.09 -2.68", "Si -2.13 2.14 -4.79", "Si 1.74 2.20 -4.56", "Si -0.15 5.47 -4.57", "Si 1.99 6.70 -3.18", "Si 0.27 7.90 -1.69", "Si 2.18 4.62 -1.72"]}, "run_times": ["the ground state of a slab in VASP, in PBEsol and then RPBE and then r²SCAN (86 atoms): 1,766 s on 16 vCPUs (Intel Xeon).", "a core hole of a slab in VASP, in PBEsol and then RPBE and then r²SCAN, 7 runs (86 atoms): 1,279 to 2,283 s each on 16 vCPUs (AMD EPYC)."]}